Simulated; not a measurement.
{"series": "CCO* → CO* + C* on Ir(111)", "what_changes": "the layer that covers the face", "about": "These values are gathered from the members' own records, and the series may have further members that aren't given here. A pair of members is compared in the methods that have both. The methods disagree on it if two put it in opposite orders, each by more than any stated margin, and it's otherwise too close to tell if one is within that margin. Signs are counted likewise. A percentage is null where the mean size is within the margin. Agreement between methods doesn't show that they're right.", "quantities": [{"quantity": "the top above the reactants, in eV", "methods_and_checks": ["Plane-wave PAW DFT. rev-vdW-DF2 made the structures and vibrations, from starts that learned potentials proposed, and r²SCAN+rVV10, optB88-vdW and RPBE are single points on those structures. optB88-vdW is close kin to rev-vdW-DF2, so their agreement shows little. RPBE has no dispersion, so it binds large fragments too weakly, to the slab and to each other. A star marks what is adsorbed. Energies are electronic, with no zero-point energy unless they say so. PET-MAD ran with D3 dispersion. A covered cell keeps its whole layer, and no barrier to getting through that is counted. Against 15 barriers of small molecules on Ru, Rh, Ir and NiAl, derived from measurements (three are those of functionals that match molecular beams, one of them RPBE), the mean absolute error was 0.41 eV (46% of the mean size) in rev-vdW-DF2, 0.50 (55%) in r²SCAN+rVV10, 0.35 (39%) in optB88-vdW and 0.16 (18%) in RPBE. On average rev-vdW-DF2 put the 7 from the gas 0.56 eV (77%) too low, the 5 splittings on the surface 0.29 eV (31%) too low and the 3 recombinations 0.28 eV (22%) too high. In rev-vdW-DF2, 29 differences between them of over 0.2 eV (0.87 on average) were 58% off, and 86% had the right sign. So rev-vdW-DF2 missed our pass mark (0.2 eV and 25%, with differences under 50% off and 85% right in sign). RPBE met it. Trends between faces are barely tested. No measured case had a halogen, a precursor or a large ligand, or was on Mo or a silicide. That check is of clean faces. Among spectators only two values were checked, water's binding among O on Ru and CO's barrier to burning among O on Rh (with 0.44 of a layer, against the measured 0.5), and the mean absolute error was 0.18 eV (20% of the mean size) in rev-vdW-DF2, 0.33 (37%) in r²SCAN+rVV10, 0.18 (21%) in optB88-vdW and 0.27 (30%) in RPBE. These are too few for a pass."], "members": [{"member": "none", "rev-vdW-DF2": 0.49, "r²SCAN+rVV10": 0.39, "optB88-vdW": 0.54, "RPBE": 0.55}, {"member": "CO*, 4 in the cell, or 3.9 a nm²", "rev-vdW-DF2": 0.67, "r²SCAN+rVV10": 0.56, "optB88-vdW": 0.71, "RPBE": 0.71}], "agreement": {"margin": 0.05, "all methods but RPBE": {"on_each_member's_sign": {"agree": 2, "disagree": 0}, "on_each_pair's_order": {"agree": 1, "disagree": 0}}, "all methods": {"on_each_member's_sign": {"agree": 2, "disagree": 0}, "on_each_pair's_order": {"agree": 1, "disagree": 0}}, "r²SCAN+rVV10 against rev-vdW-DF2": {"on_each_member's_sign": {"agree": 2, "disagree": 0}, "on_each_pair's_order": {"agree": 1, "disagree": 0}, "mean_difference": -0.105, "mean_absolute_difference_as_percent_of_the_mean_size": 18.1, "mean_absolute_difference_in_changes_between_members_as_percent_of_their_mean_size": 5.6}, "optB88-vdW against rev-vdW-DF2": {"on_each_member's_sign": {"agree": 2, "disagree": 0}, "on_each_pair's_order": {"agree": 1, "disagree": 0}, "mean_difference": 0.045, "mean_absolute_difference_as_percent_of_the_mean_size": 7.8, "mean_absolute_difference_in_changes_between_members_as_percent_of_their_mean_size": 5.6}, "RPBE against rev-vdW-DF2": {"on_each_member's_sign": {"agree": 2, "disagree": 0}, "on_each_pair's_order": {"agree": 1, "disagree": 0}, "mean_difference": 0.05, "mean_absolute_difference_as_percent_of_the_mean_size": 8.6, "mean_absolute_difference_in_changes_between_members_as_percent_of_their_mean_size": 11.1}}}]}